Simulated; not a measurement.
{"formula": "K3BAs2", "space_group": "C2/c", "property": "lattice thermal conductivity", "of": {"temperature_K": 300}, "method": {"name": "the phonons' Boltzmann equation with three-phonon, four-phonon and isotope scattering, and wave-like tunnelling between branches, on forces from r²SCAN+rVV10", "program": "The DFT code, phono3py 4.13 and FourPhonon 1.3, with our own scripts for the force constants", "known_error": "In our test of r²SCAN near 300 K on 7 crystals with such strongly damped phonons, it was typically a factor of 1.4 from the measured value, and mostly too low."}, "notes": ["The crystal is taken as perfectly ordered, and any mixing of its elements on one kind of site, as in a solid solution, would usually lower the conductivity, and greatly if their masses differ widely.", "The conductivity is a mean over directions, for the perfect lattice as it is at 0 K, whether or not that survives to this temperature.", "The force constants were fitted to the forces in 118 randomly displaced supercells, with Born charges found by perturbation theory with r²SCAN.", "The strongest bonds set the cubic forces' share, which says little of a loosely held atom.", "The carriers' medians are weighted by the heat that each mode carries, and that of the free path needn't be the product of the other two. These medians follow whichever modes still carry the heat, so more scattering can raise them.", "Branches are counted from the lowest at each wavevector.", "The phonons' mesh has 686 wavevectors, and a listed mode's share of the heat is that of all its equivalent wavevectors together. The modes nearest Γ also stand for the longer waves that the mesh misses, so their shares, and those of the lowest frequencies, depend on the mesh. The four-phonon rates are sampled at random, so the lifetime and share of a mode that is scattered mostly that way can be far off.", "Tunnelling between branches is in the conductivity, and is left out of the shares of the heat and of the medians.", "An element's sites are numbered in the order in which the structure lists them.", "Wavevectors q are in the reciprocal axes of the conventional cell.", "The remaining notes are on the crystal's structure and ground state.", "The gap in r²SCAN+rVV10 is typically 20 to 30% too narrow, by our tests."], "caution": "Some of these results are doubtful; see the notes after them.", "structure": {"cell": {"a": 9.483, "b": 8.987, "c": 9.194, "beta": 111.88}, "sites": [["K", "4e", 0, 0.1475, 0.25], ["K", "8f", 0.2025, 0.4467, 0.982], ["B", "4e", 0, 0.7838, 0.25], ["As", "8f", 0.1324, 0.2214, 0.6424]], "relaxed_in": "r²SCAN+rVV10", "starting_structure": "a calculated one from the Materials Project"}, "values": {"conductivity_W_per_m_K": 0.79, "conductivity_by_axis_W_per_m_K": {"a": 0.87, "b": 0.63, "c": 0.93}, "principal_conductivities_W_per_m_K": [0.63, 0.78, 0.96], "isotopically_pure_conductivity_W_per_m_K": 0.8, "conductivity_in_100_nm_grains_W_per_m_K": 0.65, "conductivity_by_axis_within_one_100_nm_grain_W_per_m_K": {"a": 0.7, "b": 0.54, "c": 0.76}, "frequency_below_which_heat_is_carried_in_100_nm_grains_cm-1": {"50%": 34, "90%": 87}, "percent_of_heat_by_the_lowest_three_branches_in_100_nm_grains": 70, "lattice_thermal_diffusivity_mm2_per_s": 0.64, "isochoric_heat_capacity_MJ_per_m3_K": 1.24, "heat_carriers": {"median_free_path_nm": 15, "median_speed_km_per_s": 2.2, "median_lifetime_ps": 6.4, "percent_of_heat_capacity_that_carries_half_the_heat": 0.59}, "frequency_below_which_heat_is_carried_cm-1": {"50%": 29, "90%": 78}, "percent_of_heat_by_frequency_cm-1": {"0 to 20": 27, "20 to 40": 41, "40 to 60": 14, "60 to 80": 8, "80 to 100": 4, "100 to 120": 3, "over 120": 3}, "percent_of_heat_by_branch": {"1": 19, "2": 31, "3": 26, "4": 3, "5": 3, "6": 2, "7 to 36": 16}, "modes_that_carry_the_most_heat": [{"branch": 2, "at": "q = (0, 0, 1/7)", "equivalent_wavevectors": 2, "frequency_cm-1": 12, "speed_km_per_s": 3.1, "lifetime_ps": 50, "percent_of_heat": 4.7}, {"branch": 3, "at": "q = (1/7, 0, −1/7)", "equivalent_wavevectors": 2, "frequency_cm-1": 27, "speed_km_per_s": 4.2, "lifetime_ps": 19, "percent_of_heat": 3.4}, {"branch": 3, "at": "q = (0, 1/7, 0)", "equivalent_wavevectors": 2, "frequency_cm-1": 18, "speed_km_per_s": 3.4, "lifetime_ps": 21, "percent_of_heat": 2.4}, {"branch": 2, "at": "q = (1/7, 0, 0)", "equivalent_wavevectors": 2, "frequency_cm-1": 14, "speed_km_per_s": 2.5, "lifetime_ps": 37, "percent_of_heat": 2.2}, {"branch": 1, "at": "q = (0, 1/7, 1/7)", "equivalent_wavevectors": 4, "frequency_cm-1": 15, "speed_km_per_s": 2.5, "lifetime_ps": 22, "percent_of_heat": 2.2}, {"branch": 3, "at": "q = (1/7, 1/7, 0)", "equivalent_wavevectors": 4, "frequency_cm-1": 26, "speed_km_per_s": 3.3, "lifetime_ps": 12, "percent_of_heat": 2.2}, {"branch": 2, "at": "q = (1/7, 1/7, 0)", "equivalent_wavevectors": 4, "frequency_cm-1": 17, "speed_km_per_s": 2.8, "lifetime_ps": 15, "percent_of_heat": 2.0}, {"branch": 3, "at": "q = (0, 0, 1/7)", "equivalent_wavevectors": 2, "frequency_cm-1": 20, "speed_km_per_s": 3.6, "lifetime_ps": 16, "percent_of_heat": 2.0}], "heat_capacity_weighted_anharmonic_linewidth_percent_of_frequency": 5.0, "cubic_forces_at_classical_thermal_displacements_percent_of_harmonic": 23, "four_phonon_percent_of_heat_carrying_phonons_scattering": 19, "tunnelling_percent_of_conductivity": 21}, "ground_state": {"method": "r²SCAN+rVV10", "program": "dft", "energy_above_hull_meV_per_atom": 0, "magnetic_order": "none"}, "notes_on_the_results": {"notes": ["The direction of the lowest principal value lies along b.", "The conductivity would be 20% higher without four-phonon scattering, and unchanged in the relaxation-time approximation.", "Our own correction for the longest sound waves, which phono3py's mesh samples poorly, gives 12% of the conductivity.", "The grains' walls are taken to scatter every phonon. The conductivity in grains includes 0.16 W/(m K) of tunnelling, which was calculated again with the walls' scattering added to the modes' widths. The values by axis within one grain include tunnelling.", "Tunnelling isn't calculated again for the mean values without four-phonon scattering and with one isotope of each element, but is held at 0.16 W/(m K).", "By the fitted force constants, the lowest optical mode at Γ is 56 cm⁻¹, with 76% of its kinetic energy on As and 23% on K (20% on K2); and the lowest mode of the waves that double the cell, at q = (1/2, 1/2, 1/2), is 36 cm⁻¹, with 65% of its kinetic energy on As and 33% on K (25% on K2). Under 40 cm⁻¹ the fit can be off by tens of cm⁻¹, and can hide a weak instability. A mode can be low because its atoms are heavy, so these shares needn't show which atom is held most loosely.", "At 300 K its phonons are strongly damped. Heat then also shifts their frequencies, which is left out, and can change the value by a third or more.", "A separate calculation of its harmonic spectrum, by frozen waves, found no imaginary mode at its own wavevectors."]}, "run_times": {"this_property": ["Drawing of randomly displaced supercells: 1 s on 4 vCPUs (Intel Xeon).", "r²SCAN+rVV10 single point, 122 runs: from 8 s (36 atoms, 6 k-points) to 36 s (60 atoms, 2×2×2 k-mesh) on 16 vCPUs (AMD EPYC), summing to 27 min.", "r²SCAN DFPT permittivity and Born charges with their ground state (12 atoms, 45 k-points, further k-points of its own for the field's response): 22 s on 16 vCPUs (AMD EPYC).", "phono3py and FourPhonon, phonon Boltzmann transport with three-phonon scattering and randomly sampled four-phonon processes, after a fit of force constants to given forces (12 atoms, 686 three-phonon q-points): 6.2 min on 16 vCPUs (AMD EPYC).", "Together these used 9.0 vCPU-hours."]}}